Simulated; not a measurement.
{"formula": "Hf2TiPd4Sb4", "space_group": "I-42m", "property": "Mössbauer parameters", "of": {"nucleus": "121Sb"}, "method": {"name": "r²SCAN", "program": "dft", "known_error": "In our tests its isomer shifts missed 16 measured ones by 0.5 mm/s on average, and its quadrupole couplings missed 83 measured ones of various elements, three of them Sb's, by 10% in the median."}, "notes": ["The parameters are for atoms at rest. Velocities are for the γ ray of 37.13 keV. The coupling is eQVzz, for the ground level's tabulated quadrupole moment Q of −543 mb (Stone, IAEA, INDC(NDS)-0833, 2021). A site's number counts its element's sites in the structure's order.", "The isomer shift is against InSb, from the density at the nucleus by a straight line that is fitted to the measured shifts of 16 sites. In our tests that line put InSb itself at +0.47 mm/s, and not at zero. How well it ranks similar crystals hasn't been tested.", "Spin–orbit coupling is left out, which can move the gradients at and beside Hf and Sb. In our tests it moved some heavy elements' by next to nothing, and Bi's in Bi₂Se₃ by over half."], "caution": "The crystal's structure or ground state is in some doubt; see the notes after the results.", "structure": {"cell": {"a": 6.278, "c": 12.354}, "sites": [["Hf", "4d", 0, 0.5, 0.25], ["Ti", "2a", 0, 0, 0], ["Pd", "8i", 0.2343, 0.2343, 0.1268], ["Sb", "4c", 0, 0.5, 0], ["Sb", "4e", 0, 0, 0.2635]], "relaxed_in": "r²SCAN", "starting_structure": "a calculated one from the Open Quantum Materials Database"}, "values": {"sites": {"Sb1": {"isomer_shift_mm_per_s": 1.77, "quadrupole_coupling_mm_per_s": 1.89, "Vzz_1e21_V_per_m2": -4.32, "asymmetry": 0.25, "Vzz_axis": "along c"}, "Sb2": {"isomer_shift_mm_per_s": 1.81, "quadrupole_coupling_mm_per_s": 2.97, "Vzz_1e21_V_per_m2": -6.78, "asymmetry": 0.45, "Vzz_axis": "at right angles to c"}}, "mean_isomer_shift_mm_per_s": 1.79}, "ground_state": {"method": "r²SCAN", "program": "dft", "energy_above_hull_meV_per_atom": 4, "magnetic_order": "none"}, "notes_on_the_results": {"notes": ["By Löwdin's projections, Sb1's valence shell holds 1.58 s and 3.79 p electrons, of which the p orbital along the axis of Vzz holds 1.28 electrons, and the two across it 1.26 each on average; Sb2's valence shell holds 1.55 s and 3.68 p electrons, of which the p orbital along the axis of Vzz holds 1.27 electrons, and the two across it 1.21 each on average. These counts move charge from anions to cations, so they compare only between sites with like neighbours, and to about 0.03 electron. In our tests an imbalance of under 0.2 electron followed the gradient poorly. In a few test crystals an s electron was worth about −19 mm/s of shift, and a p electron +1.", "The remaining notes are on the crystal's structure and ground state.", "Without spin–orbit coupling, a narrow gap in r²SCAN of a compound of Sb, Te, Hg or Tl can be too wide as well as too narrow."]}, "run_times": {"this_property": ["r²SCAN single point with electric field gradients (11 atoms, 147 k-points): 24 s on 4 vCPUs (AMD EPYC).", "r²SCAN single point (11 atoms, 147 k-points): 38 s on 4 vCPUs (AMD EPYC).", "Together these used 4.1 vCPU-minutes."]}}